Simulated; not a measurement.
{"series": "Films of Ni3Sn4 (space group C2/m) with diffuse faces", "what_changes": "the face and the current's direction", "about": "These values are gathered from the members' own records, and the series may have further members that aren't given here. A pair of members is compared in the methods that have both. The methods disagree on it if two put it in opposite orders, each by more than any stated margin, and it's otherwise too close to tell if one is within that margin. Signs are counted likewise. A percentage is null where the mean size is within the margin. Agreement between methods doesn't show that they're right.", "quantities": [{"quantity": "the resistivity at 10 nm and 295 K, in µΩ cm", "methods_and_checks": ["Plane-wave PAW DFT, on perfect crystals, each at its functional's own 0 K lattice. Each film or square line is a flawless single crystal at 295 K, with the bulk's bands, and with walls that are assumed to scatter every electron diffusely. Grain boundaries, liners, surface states and confinement are left out, so the narrowest widths only show that model's limit. It's solved in the relaxation-time approximation, in which each state takes the transport time of the nearest patch of the Fermi surface in the bulk's full Boltzmann solution for scattering by phonons. A mean is over 192 evenly spread orientations, as for long grains in series. This model passed its lab check on elemental metals' films. With diffuse faces the main method differed from 16 measured rises in resistivity of thin single-crystal films, of 6 elemental metals and nearly all from one laboratory, by 39% on average (12 too low), where our limit for passing is 50%, and gave about half of the one magnet's. It differed from 12 less certain values by a factor of 1.5 on average. An earlier study of this model missed a stricter limit on more films. Lines are unchecked. No compound has a firm check. The indices count a conventional cell whose a, b and c are 12.18, 4.06 and 5.20 Å, and whose β is 105.1°."], "members": [{"member": "(001), with the current along [010]", "r²SCAN": 13.8, "PBEsol": 13.0, "RPBE": 15.6, "r²SCAN with spin–orbit coupling": 13.9}, {"member": "(001), with the current at right angles to [010]", "r²SCAN": 30.3, "PBEsol": 27.3, "RPBE": 32.0, "r²SCAN with spin–orbit coupling": 31.2}, {"member": "(100), with the current along [010]", "r²SCAN": 13.8, "PBEsol": 13.2, "RPBE": 15.7, "r²SCAN with spin–orbit coupling": 14.0}, {"member": "(100), with the current at right angles to [010]", "r²SCAN": 19.0, "PBEsol": 18.3, "RPBE": 22.7, "r²SCAN with spin–orbit coupling": 19.7}, {"member": "(010), with the current along [001]", "r²SCAN": 19.9, "PBEsol": 18.9, "RPBE": 23.5, "r²SCAN with spin–orbit coupling": 20.6}, {"member": "(010), with the current at right angles to [001]", "r²SCAN": 40.6, "PBEsol": 37.0, "RPBE": 43.2, "r²SCAN with spin–orbit coupling": 41.8}, {"member": "(110), with the current along [001]", "r²SCAN": 19.9, "PBEsol": 19.0, "RPBE": 23.6, "r²SCAN with spin–orbit coupling": 20.7}, {"member": "(110), with the current at right angles to [001]", "r²SCAN": 37.1, "PBEsol": 33.8, "RPBE": 39.3, "r²SCAN with spin–orbit coupling": 38.2}, {"member": "(101), with the current along [010]", "r²SCAN": 13.0, "PBEsol": 12.4, "RPBE": 15.1, "r²SCAN with spin–orbit coupling": 13.2}, {"member": "(101), with the current at right angles to [010]", "r²SCAN": 21.2, "PBEsol": 19.2, "RPBE": 22.9, "r²SCAN with spin–orbit coupling": 22.0}, {"member": "(011), with the current along [01-1]", "r²SCAN": 21.2, "PBEsol": 20.3, "RPBE": 23.9, "r²SCAN with spin–orbit coupling": 21.8}, {"member": "(011), with the current at right angles to [01-1]", "r²SCAN": 37.6, "PBEsol": 34.2, "RPBE": 39.2, "r²SCAN with spin–orbit coupling": 38.8}, {"member": "(111), with the current along [1-10]", "r²SCAN": 31.7, "PBEsol": 28.4, "RPBE": 32.4, "r²SCAN with spin–orbit coupling": 32.6}, {"member": "(111), with the current at right angles to [1-10]", "r²SCAN": 20.4, "PBEsol": 19.4, "RPBE": 22.8, "r²SCAN with spin–orbit coupling": 21.0}], "agreement": {"margin": 0.2, "all methods": {"on_each_member's_sign": {"agree": 14, "disagree": 0}, "on_each_pair's_order": {"agree": 80, "disagree": 4, "too_close_to_tell": 7}}, "PBEsol against r²SCAN": {"on_each_member's_sign": {"agree": 14, "disagree": 0}, "on_each_pair's_order": {"agree": 86, "disagree": 0, "too_close_to_tell": 5}, "mean_difference": -1.79, "mean_absolute_difference_as_percent_of_the_mean_size": 7.4, "mean_absolute_difference_in_changes_between_members_as_percent_of_their_mean_size": 12.8}, "RPBE against r²SCAN": {"on_each_member's_sign": {"agree": 14, "disagree": 0}, "on_each_pair's_order": {"agree": 80, "disagree": 4, "too_close_to_tell": 7}, "mean_difference": 2.31, "mean_absolute_difference_as_percent_of_the_mean_size": 9.5, "mean_absolute_difference_in_changes_between_members_as_percent_of_their_mean_size": 9.4}, "r²SCAN with spin–orbit coupling against r²SCAN": {"on_each_member's_sign": {"agree": 14, "disagree": 0}, "on_each_pair's_order": {"agree": 88, "disagree": 0, "too_close_to_tell": 3}, "mean_difference": 0.714, "mean_absolute_difference_as_percent_of_the_mean_size": 2.9, "mean_absolute_difference_in_changes_between_members_as_percent_of_their_mean_size": 3.8}}}]}